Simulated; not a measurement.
{"material": "amorphous Si₇₇Ti₂₃ oxide", "family": "silicate glasses and oxynitrides", "design": {"base": "Si", "second": "Ti", "second_percent": 23, "third": null, "third_percent": 0, "fourth": null, "fourth_percent": 0, "nitrogen": 0}, "nominal_atomic_percent": {"O": 66.67, "Si": 25.67, "Ti": 7.67}, "method": "One cell of this glass, which learned potentials quenched from the melt and DFT then relaxed. One cell's values scatter about the glass's. Springs kept the hot anions from pairing. So fast a quench leaves more disorder than a real glass has, and the composition may really crystallise or unmix. VASP then calculated the cells in r²SCAN+rVV10 at one k-point, without spin. A learned potential proposes how the ions follow a strain or a field, and directions in which it slides are pinned. That can leave one cell's modulus a fifth too high. The moduli are Voigt's averages, an upper bound. Neighbours are counted within 1.32 times the cation's usual distance to its three nearest anions, and their means are over the cations. The mean bond length averages each kind of bond's median. The formation energy is from the elements' crystals and molecules, with no correction. The electrons' responses are plain r²SCAN's. The spectrum is of independent electrons on a finer mesh, with the empty bands raised by HSE06's shift. Tauc's line is fitted where α is 30,000 to 200,000 per cm, and no gap is given where it ends well below the cells' lowest transitions. The index is at 633 nm, from ε∞ in a finite field, with that spectrum's dispersion.", "check_against_measurements": {"summary": "Against measurements on dense films and bulk glasses of oxides and oxynitrides, this method's mean error, and its root-mean-square error in a change, were: density 1% low and 5% (45 cases); Young's modulus 18% low and 21% (29 cases); index 1% high and 3% (34 cases); dielectric constant κ 3% low and 37% (76 cases); Tauc gap 13% low and 23% (31 cases, and 1 with no value). Over amorphous materials of all sorts, they were 1% high and 2% for 50 bond lengths, and 1% high and 13% for 53 coordination numbers. No formation energy or thermal conductivity was compared.", "properties": {"density": {"bar": "met", "least_change_taken_as_resolved": "12%"}, "Young's modulus": {"bar": "missed, with an error in a change of 21% (23% among films), against a bar of 11% and 64% for predicting no change", "least_change_taken_as_resolved": "26%"}, "refractive index": {"bar": "missed, with an error in a change of 4.1% among films, against a bar of 3.5% and 19% for predicting no change", "least_change_taken_as_resolved": "7%"}, "dielectric constant κ": {"bar": "missed, with an error in a change of 37% (45% among films), against a bar of 15% and 90% for predicting no change", "least_change_taken_as_resolved": "57%"}, "Tauc gap": {"bar": "missed, with an error in a change of 23%, against a bar of 9% and 39% for predicting no change", "least_change_taken_as_resolved": "26%"}, "mean bond length": {"bar": "missed, with an error in a change of 2.7% among films, against a bar of 2% and 22% for predicting no change", "least_change_taken_as_resolved": "4%"}, "mean coordination number": {"bar": "missed, with an error in a change of 13% (15% among films), against a bar of 10% and 69% for predicting no change", "least_change_taken_as_resolved": "17%"}}}, "atoms_in_the_cell": {"O": 68, "Si": 26, "Ti": 8}, "density_g_per_cm3": 2.661, "youngs_modulus_gpa": 76.315, "mean_coordination": 4.206, "mean_bond_length_angstrom": 1.69, "formation_energy_ev_per_atom": -3.042, "static_dielectric_constant": 6.233, "refractive_index": 1.664, "tauc_gap_ev": 4.82, "bulk_modulus_gpa": 49.083, "shear_modulus_gpa": 30.751, "electronic_dielectric_constant": 2.701, "hse06_gap_between_levels_at_gamma_ev": 4.714, "failures": [], "structure_from_the_learned_potential": {"cubic_cell_side_angstrom": 11.14, "positions_angstrom": {"O": [[10.445, 0.897, 6.978], [1.32, 4.172, 3.253], [7.953, 7.496, 9.802], [5.588, 2.494, 5.273], [8.625, 0.534, 5.091], [1.428, 4.519, 10.395], [2.665, 0.839, 0.68], [3.215, 5.926, 9.233], [9.445, 8.207, 3.313], [6.664, 5.257, 10.426], [1.423, 2.436, 7.413], [9.186, 6.941, 0.983], [1.531, 6.204, 1.535], [0.347, 9.521, 8.206], [6.015, 7.117, 4.119], [6.646, 2.983, 0.851], [8.896, 2.044, 9.061], [4.063, 4.429, 0.139], [1.611, 1.622, 3.001], [8.397, 10.225, 7.251], [0.004, 2.3, 10.479], [4.12, 10.433, 10.336], [6.353, 8.745, 6.297], [6.628, 0.318, 0.991], [3.098, 10.682, 2.919], [7.59, 10.246, 3.08], [10.124, 3.519, 7.08], [10.232, 11.061, 9.934], [0.594, 7.854, 5.084], [6.118, 4.424, 2.904], [2.318, 0.768, 9.173], [7.918, 5.458, 8.107], [8.063, 1.633, 2.784], [7.073, 3.24, 7.574], [10.302, 8.544, 10.406], [3.341, 8.06, 1.21], [0.218, 2.469, 5.053], [10.598, 5.929, 3.058], [4.362, 4.496, 6.894], [4.019, 1.616, 7.357], [4.52, 9.19, 4.47], [4.156, 4.767, 4.294], [2.053, 7.682, 7.093], [1.435, 9.946, 10.576], [10.467, 9.83, 5.634], [2.14, 10.002, 5.427], [5.742, 6.448, 8.238], [6.142, 0.244, 6.648], [8.079, 9.289, 0.599], [10.131, 10.831, 3.137], [10.867, 4.249, 1.107], [3.999, 8.651, 8.425], [9.908, 4.47, 9.739], [6.273, 9.832, 8.76], [4.192, 7.131, 5.99], [8.059, 5.953, 3.12], [4.138, 2.075, 2.555], [2.027, 5.238, 5.867], [5.7, 9.067, 1.784], [3.275, 3.231, 9.152], [5.485, 6.415, 1.4], [2.799, 2.901, 5.039], [8.898, 1.507, 0.431], [6.887, 5.046, 5.365], [5.321, 8.12, 10.573], [0.963, 8.687, 2.457], [2.753, 7.189, 3.618], [4.093, 0.514, 5.039]], "Si": [[9.465, 10.962, 6.274], [2.627, 11.049, 10.499], [0.02, 9.764, 9.778], [6.997, 9.991, 1.593], [0.536, 5.106, 2.198], [11.131, 2.332, 6.655], [4.96, 9.315, 9.546], [2.745, 2.018, 8.258], [2.993, 4.532, 10.048], [5.331, 8.049, 5.229], [3.355, 4.343, 5.643], [6.784, 10.029, 7.227], [4.995, 1.236, 6.141], [2.136, 7.577, 2.169], [2.918, 1.016, 2.254], [8.875, 8.082, 11.009], [4.942, 7.871, 1.006], [6.692, 5.663, 3.882], [11.102, 3.916, 10.675], [9.791, 1.421, 10.248], [1.45, 2.798, 4.081], [8.639, 0.284, 3.496], [7.066, 6.282, 9.237], [9.309, 6.763, 2.587], [7.509, 1.685, 1.225], [3.416, 10.34, 4.469]], "Ti": [[6.313, 4.69, 7.039], [8.864, 3.716, 8.357], [3.843, 6.957, 7.913], [0.957, 9.098, 6.55], [5.769, 4.673, 0.737], [10.848, 9.217, 3.699], [4.944, 3.216, 3.73], [2.192, 6.949, 5.315]]}}, "structure_relaxed_by_dft": {"cubic_cell_side_angstrom": 11.116, "positions_angstrom": {"O": [[10.449, 0.906, 6.973], [1.353, 4.155, 3.227], [7.931, 7.48, 9.802], [5.584, 2.486, 5.251], [8.623, 0.567, 5.087], [1.392, 4.529, 10.332], [2.632, 0.842, 0.664], [3.223, 5.923, 9.22], [9.406, 8.189, 3.337], [6.619, 5.23, 10.379], [1.43, 2.464, 7.403], [9.167, 6.924, 1.003], [1.53, 6.189, 1.51], [0.336, 9.481, 8.178], [6.035, 7.098, 4.111], [6.605, 2.981, 0.838], [8.863, 2.018, 9.013], [4.01, 4.44, 0.181], [1.597, 1.592, 3.004], [8.402, 10.204, 7.235], [11.108, 2.296, 10.434], [4.127, 10.418, 10.329], [6.356, 8.72, 6.293], [6.6, 0.322, 0.996], [3.107, 10.646, 2.896], [7.565, 10.248, 3.097], [10.097, 3.534, 7.08], [10.215, 11.025, 9.91], [0.585, 7.834, 5.084], [6.094, 4.412, 2.887], [2.318, 0.752, 9.132], [7.899, 5.463, 8.08], [8.041, 1.656, 2.775], [7.024, 3.244, 7.594], [10.286, 8.51, 10.392], [3.336, 8.045, 1.196], [0.217, 2.486, 5.046], [10.604, 5.922, 3.066], [4.345, 4.48, 6.897], [4.017, 1.63, 7.336], [4.525, 9.159, 4.456], [4.157, 4.751, 4.296], [2.065, 7.669, 7.072], [1.448, 9.899, 10.539], [10.455, 9.829, 5.598], [2.141, 9.965, 5.399], [5.727, 6.461, 8.208], [6.135, 0.24, 6.638], [8.073, 9.281, 0.618], [10.108, 10.823, 3.117], [10.847, 4.225, 1.111], [4.0, 8.664, 8.392], [9.831, 4.46, 9.745], [6.287, 9.815, 8.756], [4.199, 7.098, 5.976], [8.069, 5.893, 3.131], [4.122, 2.062, 2.528], [2.015, 5.217, 5.861], [5.691, 9.045, 1.791], [3.276, 3.22, 9.164], [5.496, 6.403, 1.408], [2.805, 2.879, 5.022], [8.861, 1.51, 0.413], [6.866, 5.012, 5.361], [5.314, 8.095, 10.547], [0.958, 8.669, 2.45], [2.752, 7.166, 3.605], [4.088, 0.509, 5.027]], "Si": [[9.462, 10.957, 6.264], [2.625, 11.019, 10.467], [0.024, 9.726, 9.755], [6.982, 9.978, 1.606], [0.547, 5.091, 2.19], [11.112, 2.355, 6.65], [4.963, 9.302, 9.53], [2.746, 2.023, 8.247], [2.969, 4.533, 10.038], [5.338, 8.024, 5.221], [3.346, 4.323, 5.642], [6.789, 10.007, 7.219], [4.992, 1.232, 6.127], [2.13, 7.56, 2.156], [2.899, 1.001, 2.236], [8.859, 8.065, 11.005], [4.937, 7.853, 1.006], [6.688, 5.634, 3.875], [11.055, 3.91, 10.648], [9.759, 1.407, 10.209], [1.451, 2.785, 4.067], [8.623, 0.31, 3.492], [7.043, 6.277, 9.215], [9.299, 6.741, 2.606], [7.48, 1.691, 1.217], [3.424, 10.31, 4.449]], "Ti": [[6.279, 4.702, 7.039], [8.821, 3.705, 8.343], [3.823, 6.966, 7.897], [0.948, 9.073, 6.52], [5.735, 4.664, 0.733], [10.815, 9.211, 3.682], [4.93, 3.194, 3.707], [2.187, 6.924, 5.299]]}}, "run_times": ["melt and quench on the learned potential PET-MAD-S 1.6, 6 runs (99 to 102 atoms): 3,353 to 4,673 s each on 4 vCPUs (AMD EPYC, Intel Xeon).", "r²SCAN+rVV10 relaxation in VASP, 6 runs (99 to 102 atoms): 381 to 1,755 s each on 16 vCPUs (AMD EPYC, Intel Xeon).", "r²SCAN response to a field in VASP, 4 runs (99 to 102 atoms): 995 to 2,394 s each on 16 vCPUs (AMD EPYC, Intel Xeon).", "r²SCAN response to a field in VASP (again, by damped steps, as the Born charges had missed their sum rule), 3 runs (99 to 102 atoms): 1,515 to 1,678 s each on 16 vCPUs (AMD EPYC, Intel Xeon).", "r²SCAN+rVV10 force constants in VASP, 4 runs (99 to 102 atoms): 437 to 678 s each on 16 vCPUs (AMD EPYC, Intel Xeon).", "r²SCAN+rVV10 elastic constants in VASP, 6 runs (99 to 102 atoms): 822 to 1,433 s each on 16 vCPUs (AMD EPYC, Intel Xeon).", "HSE06 levels in VASP, 4 runs (99 to 102 atoms): 139 to 285 s each on 16 vCPUs (AMD EPYC, Intel Xeon).", "r²SCAN optical spectrum in VASP, 4 runs (99 to 102 atoms): 468 to 676 s each on 16 vCPUs (AMD EPYC, Intel Xeon)."]}